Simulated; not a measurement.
{"formula": "Ge4Sb2Te7", "space_group": "R-3m", "property": "refractive index and optical absorption", "method": {"name": "r²SCAN+rVV10 by independent particles, moved to HSE06's gap, without excitons, local fields, phonons or spin–orbit coupling", "program": "dft", "known_error": "In our test on PbTe, whose gap spin–orbit coupling nearly closes, this method falsely made it a solar cell of 28% efficiency."}, "notes": ["The remaining notes are on the crystal's structure and ground state.", "The ground state's two gaps alone don't show whether spin–orbit coupling has inverted the bands.", "Without spin–orbit coupling, a narrow gap in r²SCAN+rVV10 of a compound of Sb, Te, Hg or Tl can be too wide as well as too narrow.", "With spin–orbit coupling a gap in r²SCAN+rVV10 is usually too narrow, unless the bands are inverted, so it needn't be nearer the real one than the gap without."], "caution": "Some of these results are doubtful; see the notes after them.", "values": {"refractive_index_at_long_wavelengths": 7.04, "electronic_permittivity": 49.6, "refractive_index_at_589_nm": 4.31, "refractive_index_at_589_nm_by_polarisation": {"across c": 4.11, "along c": 4.71}, "birefringence_at_long_wavelengths": 0.444, "birefringence_at_589_nm": 0.595, "abbe_number": null, "onset_of_direct_absorption_at_1_per_μm_eV": 0.59, "onset_above_band_gap_eV": 0.05, "onset_of_direct_absorption_at_10_per_μm_eV": 1.07, "direct_absorption_at_589_nm_per_μm": 150, "efficiency_of_an_ideal_solar_cell_0.5_μm_thick_by_direct_absorption_percent": 15.8}, "measured": ["Measured on Ge4Sb2Te7 (amorphous): refractive index 3.4 (film, at 405 nm, 298 K).", "Measured on Ge4Sb2Te7 (phase not stated): refractive index 2 (film, at 405 nm, 298 K, crystalline).", "Measured on Ge4Sb2Te7 (phase not stated): refractive index 2 (film, at 405 nm, 298 K, crystalline phase)."], "structure": {"cell": {"a": 4.23, "c": 72.338}, "sites": [["Ge", "6c", 0, 0, 0.0708], ["Ge", "6c", 0, 0, 0.3098], ["Sb", "6c", 0, 0, 0.4553], ["Te", "3a", 0, 0, 0], ["Te", "6c", 0, 0, 0.1456], ["Te", "6c", 0, 0, 0.2394], ["Te", "6c", 0, 0, 0.3804]], "relaxed_in": "r²SCAN+rVV10", "starting_structure": "a calculated one, made by putting other elements into a structure from the Materials Project or the Crystallography Open Database and relaxing it with the learned potential PET-OMat"}, "ground_state": {"method": "r²SCAN+rVV10", "program": "dft", "energy_above_hull_meV_per_atom": 27, "magnetic_order": "none"}, "notes_on_the_results": {"notes": ["Spin–orbit coupling takes much of HSE06's gap, so this spectrum, which lacks it, may be far from the real one.", "Every transition is moved up by 0.27 eV, which makes the least direct gap 0.54 eV, as in HSE06. That is also its band gap.", "The transition across r²SCAN+rVV10's least direct gap, at Γ, is allowed: its Kane energy 2|p|²/m is 7.77 eV, as a mean over polarisations (12 across c and 0.00 along c). That is summed over the 2 transitions within about 0.03 eV of the lowest.", "Some polarisation reaches 1 per μm at 0.57 eV, and at 0.90 eV all of them do, a spread of 0.33 eV. By axis, it is first reached at 0.57 eV across c and 0.90 eV along c.", "Up to 8 eV, the mean ε₂, smoothed, has peaks of 98 at 1.7 eV and 6.2 at 7.2 eV.", "Light of 589 nm lies above the direct gap, so the index there is the real part of a complex one, which we haven't tested and which can change fast with the wavelength. The mean index doesn't rise from 656 nm to 486, where it is 6.73 and 2.83, so it has no Abbe number.", "Sunlight (AM1.5G) offers 65.3 mA/cm² above the band gap of 0.54 eV, of which a film 500 nm thick on a mirror, with no reflection at its front, absorbs 62.0. With only the radiative loss of a perfect absorber with that gap, a film's efficiency would be 15.8%. That is as uncertain as the absorption near the edge.", "The shift exceeds the gap that it corrects, so the strength of the absorption near the edge is uncertain. Local fields would lower the index and the absorption most for light polarised perpendicular to its layers. In our tests on four layered semiconductors, that index less the one within the layers was 0.2 to 0.6 too high, so a large birefringence may be half the real one, and a small one many times too small or of the wrong sign. If p, d or f levels of Sb and Te form a band edge, spin–orbit coupling mixes them, which can shrink the spread between polarisations.", "Spin–orbit coupling, which is left out, narrows the least direct gap by 0.26 eV, and may move the onsets by as much. A solar cell's efficiency could be far from this one.", "Spin–orbit coupling may invert these bands, which would make this spectrum's edge false.", "The onsets share the error of HSE06's gap. In our tests on 27 semiconductors to which it gave under 1 eV, HSE06 missed the measured gap by 0.2 eV on average."]}, "run_times": {"this_property": ["HSE06 single point with band energies, 2 runs (13 atoms, 49 k-points): 45 s (bands at 3 k-points) and 48 s (bands at 6 k-points) on 16 vCPUs (AMD EPYC).", "r²SCAN+rVV10 single point with independent-particle optics, 2 runs (13 atoms, 100 k-points): 38 s (1 k-point for the optics, 18 empty bands) and 10 min (67 empty bands) on 4 vCPUs (AMD EPYC).", "Together these used 68 vCPU-minutes."]}}